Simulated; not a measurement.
{"formula": "K2CdPb", "space_group": "Cmcm", "property": "refractive index and optical absorption", "method": {"name": "r²SCAN with spin–orbit coupling, by independent particles, with the shift that would give HSE06's gap without the coupling, and without excitons, local fields or phonons", "program": "our DFT code", "known_error": "In our tests it missed 15 measured gaps of compounds of Tl, Pb or Bi by 0.4 eV on average, mostly too low, and eight refractive indices were 4% too high."}, "notes": ["Each transition is smeared by 0.1 eV, which limits how well an onset is placed.", "The remaining notes are on the crystal's structure and ground state.", "A measured crystal that otherwise matches it is reported with a distortion to a lower symmetry, which the calculated one lacks.", "The crystal's relaxation began in space group Ama2 with 8 atoms in the primitive cell, and ended within 0.03 Å of the higher symmetry of space group Cmcm.", "The ground state's two gaps alone don't show whether spin–orbit coupling has inverted the bands.", "Without spin–orbit coupling, the gap in r²SCAN of a compound of Pb, Bi or Po can be far wider than the real one, as it is in PbTe and Bi₂Te₃."], "values": {"refractive_index_at_long_wavelengths": 3.81, "electronic_permittivity": 14.5, "refractive_index_at_589_nm": 3.12, "refractive_index_at_589_nm_by_polarisation": {"along a": 2.26, "along b": 3.56, "along c": 3.43}, "birefringence_at_long_wavelengths": 0.933, "birefringence_at_589_nm": 1.301, "abbe_number": null, "onset_of_direct_absorption_at_1_per_μm_eV": 0.54, "onset_above_band_gap_eV": 0.21, "onset_of_direct_absorption_at_10_per_μm_eV": 1.18, "direct_absorption_at_589_nm_per_μm": 69, "efficiency_of_an_ideal_solar_cell_0.5_μm_thick_by_direct_absorption_percent": 6.2}, "structure": {"cell": {"a": 11.027, "b": 8.646, "c": 6.504}, "sites": [["K", "8g", 0.1736, 0.354, 0.25], ["Cd", "4a", 0, 0, 0], ["Pb", "4c", 0, 0.7285, 0.25]], "relaxed_in": "r²SCAN", "starting_structure": "a measured one from the Crystallography Open Database"}, "ground_state": {"method": "r²SCAN", "program": "our DFT code", "energy_above_hull_meV_per_atom": 0, "magnetic_order": "none"}, "repeats": [{"of": "an absorption spectrum with spin–orbit coupling", "report": ["Where the record gives no value, any figure that this repeat has for it isn't a value either.", "Optical spectrum by independent particles, in VASP with r²SCAN and spin–orbit coupling, on the structure that r²SCAN relaxed in our DFT code, without excitons, local fields or phonons. It takes from our DFT code what the highest bands add to ε₁. Our own scripts give it the same shift.", "At our DFT code's k-points, r²SCAN's band gap with the coupling is 0.23 eV and its least direct gap 0.43 eV, against 0.24 and 0.45 eV in our DFT code.", "It gives: band gap, 0.32 eV; excess of the least direct gap over the band gap, 0.19 eV; electronic permittivity by independent particles, 13.85.", "What follows moves so much on a coarser k-mesh that VASP's result doesn't count as converged, and so it is set aside: long-wave birefringence by independent particles, 0.915 (0.865 on the coarser).", "In VASP, light of 589 nm lies above the direct gap.", "Above the gap VASP's k-mesh is too coarse for these to count: photon energy at which absorption reaches 1 per μm, 0.64 eV; height of the onset of absorption above the band gap, 0.32 eV; spread of the onset of absorption between polarisations, 0.16 eV; absorption coefficient at 589 nm, 62.44 per μm; limiting solar efficiency of a film 500 nm thick, 5.4%; refractive index at 589 nm, 3.53; birefringence at 589 nm, 1.688.", "The gap in HSE06, which sets the shift, wasn't repeated, and nor was the spectrum above the gap, for which VASP's k-mesh is too coarse."]}], "notes_on_the_results": {"notes": ["Every transition is moved up by 0.09 eV, which without the coupling would make the least direct gap 0.43 eV, as in HSE06. The coupling widens r²SCAN's least direct gap by 0.10 eV, to 0.45 eV, which the shift makes 0.53 eV. It widens r²SCAN's band gap by 0.12 eV, and the same change turns the 0.21 eV in HSE06 into 0.34 eV.", "Some polarisation reaches 1 per μm at 0.53 eV, and at 0.73 eV all of them do, a spread of 0.20 eV. By axis, it is first reached at 0.53 eV along a, 0.73 eV along b and 0.57 eV along c.", "Up to 8 eV, the mean ε₂, smoothed, has a peak of 22 at 1.9 eV.", "Light of 589 nm lies above the direct gap, so the index there is the real part of a complex one, which we haven't tested and which can change fast with the wavelength. The mean index doesn't rise from 656 nm to 486, where it is 4.04 and 2.15, so it has no Abbe number.", "Sunlight (AM1.5G) offers 68.2 mA/cm² above the band gap of 0.34 eV, of which a film 500 nm thick on a mirror, with no reflection at its front, absorbs 64.2 by direct transitions. With only the radiative loss of a perfect absorber with that gap, a film's efficiency would be 6.2%.", "Without the coupling, by the same functional and shift, absorption would reach 1 per μm at 0.50 eV, which is 0.29 eV above its band gap of 0.21 eV; the spread between polarisations would be 0.33 eV; at 589 nm the absorption would be 78 per μm and the index 3.05; a film's efficiency would be 1.7%.", "The onsets share the error of HSE06's gap. In our tests on 27 semiconductors to which it gave under 1 eV, HSE06 missed the measured gap by 0.2 eV on average."]}, "run_times": {"this_property": ["Our DFT code, r²SCAN single point, 2 runs (8 atoms): 6 s (36 k-points) and 9 s (144 k-points) on 4 vCPUs (AMD EPYC).", "Our DFT code, HSE06 single point with band energies, 2 runs (8 atoms, 60 k-points): 22 s (bands at 4 k-points) and 35 s (bands at 5 k-points) on 16 vCPUs (AMD EPYC).", "Our DFT code, r²SCAN+SOC single point with band energies (8 atoms, 48 k-points, with a search for the band edges over many further k-points): 13 s on 16 vCPUs (AMD EPYC).", "Our DFT code, r²SCAN+SOC ground state and band symmetries (8 atoms, 4×4×4 k-mesh): 36 s on 16 vCPUs (AMD EPYC).", "Our DFT code, r²SCAN+SOC single point with independent-particle optics (8 atoms, 105 k-points, 2,835-point k-mesh for the optics, 106 empty bands): 13 min on 32 vCPUs (AMD EPYC).", "Our DFT code, r²SCAN single point with independent-particle optics (8 atoms, 105 k-points, 2,835-point k-mesh for the optics, 53 empty bands): 93 s on 16 vCPUs (AMD EPYC).", "Our DFT code, r²SCAN single point with independent-particle optics (8 atoms, 96 k-points, 53 empty bands): 7.8 min on 4 vCPUs (AMD EPYC).", "Together these used 8.4 vCPU-hours."]}}